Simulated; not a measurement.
{"formula": "SrCa2Se3", "space_group": "P-3m1", "property": "point defect", "of": {"defect": "Sr vacancy"}, "method": {"name": "HSE06 supercell at one k-point, with the atoms held where r²SCAN+rVV10 left them after a search in PBEsol, and corrected for its size", "program": "VASP 6.6.1, with our DFT code for the band gap and the permittivities, and pydefect 0.10.1 for the correction", "known_error": "This sort of defect wasn't checked systematically, but donors' levels deeper than 0.1 eV were 0.3 eV from measured ones on average, and anion vacancies' 0.5 eV; it binds localised holes less deeply than our study in r²SCAN, by up to 2 eV in the widest gaps."}, "notes": ["Charges from +4 to −2 were calculated, in a supercell of 54 atoms whose images lie 12.8 Å apart. There, at one mean-value k-point, away from Γ, VASP relaxed 32 defect structures with PBEsol, and then, with r²SCAN+rVV10, the best at each charge that the defect held. A relaxation stops, often at its first step in the second functional, once it is predicted to gain under 4 meV more in the first or 8 meV in the second, and that gain is counted. One that runs out of steps may have up to 50 meV left. The size correction (after Kumagai and Oba) uses a static permittivity of 10.6 to 10.7 by axis.", "VASP then ran HSE06 on six of the defect's structures and on the perfect cell, with the atoms held. Those are the states that were stable in r²SCAN or might become so, and the hybrid hasn't tested any other charge. The valence-band top is the perfect cell's highest level, moved by r²SCAN's step from its k-point to the true top, and the gap of 3.0 eV is HSE06's by our DFT code.", "At a charge of 0 or above, the vacancy's holes can bond the anions around it in many ways. So further starting structures brought those anions together, or moved one towards the empty site. The most promising new structures, if any, were also relaxed in r²SCAN+rVV10, and count where it finds them clearly lower. A still lower one isn't ruled out.", "Only the nearest neighbours are listed, so longer bonds may be left out.", "The remaining notes are on the crystal's structure and ground state.", "The gap in r²SCAN+rVV10 is typically 20 to 30% too narrow, by our tests."], "caution": "Some of these results are doubtful; see the notes after them.", "structure": {"cell": {"a": 4.255, "c": 10.437}, "sites": [["Sr", "1a", 0, 0, 0], ["Ca", "2d", "1/3", "2/3", 0.3388], ["Se", "1b", 0, 0, 0.5], ["Se", "2d", "1/3", "2/3", 0.8217]], "relaxed_in": "r²SCAN+rVV10", "starting_structure": "a calculated one from the Open Quantum Materials Database"}, "values": {"host_band_gap_eV": 2.97, "stable_charges": null, "transition_levels": [{"charges": "+2/0", "above_valence_band_eV": null, "below_conduction_band_eV": null}, {"charges": "0/-2", "above_valence_band_eV": null, "below_conduction_band_eV": null}]}, "ground_state": {"method": "r²SCAN+rVV10", "program": "our DFT code", "energy_above_hull_meV_per_atom": 9, "magnetic_order": "none"}, "notes_on_the_results": {"notes": ["As the Fermi level rises through the gap, the defect's charge seems to go from +2 to 0, then −2. (+2/0) isn't settled, and came out 0.53 eV above the valence-band top and 2.44 eV below the conduction-band bottom. It takes more than one electron at once (negative U), and there the charge +1 lies 0.21 eV higher. (0/−2) isn't settled: at a charge of −1, the study in r²SCAN, with self-interaction taken out, traps its hole, and the hybrid binds it less than that study does, and by under 0.6 eV if at all, on a structure from that study. Whatever that state's energy, the charges 0 and −2 cross 0.53 eV above the valence-band top and 2.43 eV below the conduction-band bottom. The charge of 0 may not be stable at all, since the state at a charge of −1 may lie lower.", "Counting from the valence-band top, the study from r²SCAN+rVV10's energies, in the same gap, has (+2/−1) unsettled at 0.31 eV; (−1/−2) at 0.82 eV. That study's energy at a charge of −1 isn't plain r²SCAN's, whose self-interaction tends to spread a carrier. The trapped hole's energy is taken from its orbital, as calculated in the same structure without that carrier. Not all of that study's levels are settled.", "At a charge of −2, its 6 nearest Se (at first 3.08 Å away) move about 0.05 Å outwards. At a charge of 0, one Se atom nearby moves 1.0 Å towards the site, and then has 1 Se at 2.44 Å and 1 Ca at 2.91 Å, while one other Se atom moves 1.0 Å towards the site. At a charge of +2, one Se atom nearby moves 2.7 Å, into the empty site, and then has 2 Se at 2.51 to 2.55 Å.", "With self-interaction taken out, the study in r²SCAN traps a hole 0.82 eV from the valence-band top, at a charge of −1. Methods can differ by half an eV or more on such a carrier, even on one structure.", "These further numbers aren't settled. A state at a charge of −1 isn't counted, since a carrier is bound less than in r²SCAN with its self-interaction taken out. If it is counted, then by HSE06's own states, at +3, +2, +1, 0, −1 and −2, the metastable (−1/−2) lies 0.41 eV above the valence-band top. The energy of so spread a hole depends on the cell. At its one k-point, the perfect crystal's highest filled level lies 0.18 eV below the valence-band top, and the hole gains up to 0.09 eV by exchange with itself.", "HSE06 often makes so wide a gap too narrow, by a few tenths of an eV or, in the widest, by over 2 eV, so levels may lie further from one edge or both than is given, and one just inside the true gap may be missed."]}, "run_times": {"this_property": ["Our DFT code, r²SCAN single point, 2 runs (6 atoms): 6 s (81 k-points) and 8 s (243 k-points) on 4 vCPUs (AMD EPYC).", "Our DFT code, r²SCAN single point with band energies, 2 runs (6 atoms, 81 k-points): 7 s (bands at 11 k-points) and 13 s (bands at 58 k-points) on 4 vCPUs (AMD EPYC).", "Our DFT code, HSE06 single point with band energies (6 atoms, 81 k-points, bands at 1 k-point): 24 s on 16 vCPUs (AMD EPYC).", "Our DFT code, r²SCAN single point with band energies (6 atoms, 144 k-points, bands at 4 k-points): 8 s on 4 vCPUs (Intel Xeon).", "Our DFT code, r²SCAN DFPT Γ-point phonons, permittivity and Born charges with their ground state (6 atoms, 81 k-points, further k-points of its own for the field's response): 14 s on 16 vCPUs (AMD EPYC).", "pydefect, finite-size charge corrections, 42 runs: 1 to 4 s each on 4 vCPUs, summing to 87 s.", "Its runs, timed or not, include those on the perfect crystal, and the semilocal search for the defect's structures."]}}